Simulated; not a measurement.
{"formula": "Ag2Zn3Ga8", "space_group": "Cmmm", "property": "relaxed structure and formation energy", "method": {"name": "r²SCAN", "program": "dft", "known_error": "On alloys and other crystals with few anions or none in our tests, it missed measured formation enthalpies by 0.05 eV per atom and volumes by 1.5% on average. Its competing phases and elements may have used any of our builds. Put on one zero, their energies agreed within 0.13 meV per atom in nine of ten, but about one magnetic run in fifty ended in another state."}, "notes": ["The hull is built from a list of measured and predicted phases of these elements, in the same method. Most of those were relaxed by a learned potential and then loosely by DFT, which in a few left the potential's cell as it was.", "In our tests the cohesive energies of 22 transition metals missed by 0.4 eV per atom on average, and a compound carries its elements' errors in proportion.", "The states at the Fermi level are averaged over about 0.1 eV.", "A label such as Zn1 counts that element's sites, in the structure's order.", "The formation energy is relative to fcc Ag, hcp Zn and α-Ga.", "Our list of phases has no other structure of this formula, so none was compared."], "values": {"formation_energy_eV_per_atom": 0.089, "energy_above_hull_meV_per_atom": 108, "cohesive_energy_eV_per_atom": 2.44, "band_gap_eV": 0.0, "states_at_fermi_level_per_eV_per_atom": 0.34, "unenhanced_sommerfeld_coefficient_mJ_per_K2_per_mol_of_atoms": 0.81, "density_g_per_cm3": 6.86, "volume_Å3_per_atom": 18.05, "magnetic_order": "none", "dimensions_of_bonding": 3, "is_polar": false, "nearest_neighbours_Å": {"Ag–Ga": 2.58, "Zn–Ga": 2.67, "Zn–Zn": 2.69}, "neighbours": {"Ag": "8 Ga at 2.58 to 2.79 Å [distorted cube]", "Zn1": "4 Zn at 2.69 Å and 8 Ga (4 at 2.70 and 4 at 2.89 Å) [cuboctahedron]", "Zn2": "8 Ga (2 at 2.67, 4 at 2.75 and 2 at 2.78 Å) and 2 Zn at 2.69 Å", "Ga1": "2 Ag at 2.71 Å, 4 Ga at 2.75 Å and 4 Zn (2 at 2.78 and 2 at 2.89 Å)", "Ga2": "2 Zn at 2.67 Å, 2 Ag at 2.73 Å and 5 Ga (1 at 2.79 and 4 at 3.00 Å)", "Ga3": "2 Ag at 2.58 and 2.79 Å, 3 Zn (1 at 2.70 and 2 at 2.75 Å) and 4 Ga (2 at 2.75 and 2 at 3.00 Å)"}, "shortest_distances_of_other_pairs_Å": {"Ag–Ag": 3.96, "Ag–Zn": 3.96}, "lowest_mixture_of_other_formulas": [{"formula": "Ga", "share_of_atoms": 0.615}, {"formula": "Ag6Zn7", "space_group": "R-3m", "share_of_atoms": 0.2, "formation_energy_eV_per_atom": -0.052, "structure_is_from": "Alexandria"}, {"formula": "AgZn2", "space_group": "Fd-3m", "share_of_atoms": 0.185, "formation_energy_eV_per_atom": -0.048, "structure_is_by_analogy": true}], "energy_above_that_mixture_meV_per_atom": 108}, "structure": {"cell": {"a": 8.195, "b": 14.464, "c": 3.959}, "sites": [["Ag", "4i", 0, 0.2737, 0], ["Zn", "2a", 0, 0, 0], ["Zn", "4h", 0.2222, 0, 0.5], ["Ga", "4j", 0, 0.1455, 0.5], ["Ga", "4j", 0, 0.4037, 0.5], ["Ga", "8p", 0.2319, 0.1323, 0]], "relaxed_in": "r²SCAN", "before_relaxation": {"source": "a calculated one from the Alexandria database", "space_group": "C2/m", "cell": {"a": 14.78, "b": 8.403, "c": 3.98, "beta": 91.66}, "sites": [["Ag", "4i", 0.2695, 0, 0.0113], ["Zn", "2a", 0, 0, 0], ["Zn", "4h", 0, 0.2279, 0.5], ["Ga", "4i", 0.142, 0, 0.5046], ["Ga", "4i", 0.401, 0, 0.516], ["Ga", "8j", 0.132, 0.236, 0.0065]]}}, "notes_on_the_results": {"notes": ["DFT reaches this structure both by itself and after a learned potential has taken the relaxation's first steps. No distortion of lower symmetry was looked for, except any that an order of spins or orbitals brings, so the crystal may be unstable against one.", "The crystal's relaxation began in space group C2/m with 13 atoms in the primitive cell, and ended within 0.03 Å of the higher symmetry of space group Cmmm.", "No lower state came from starting with parallel spins."]}, "run_times": {"relaxation_and_ground_state": ["The learned potential PET-MAD, first guess at the structure, which DFT may not use (13 atoms): 14 s on 4 vCPUs (AMD EPYC).", "r²SCAN single point, 4 runs (13 atoms): from 11 s (144 k-points, light settings) to 17 s (45 k-points, spin-polarised) on 4 vCPUs (AMD EPYC), summing to 56 s.", "r²SCAN single point, 6 runs (13 atoms): from 8 s to 16 s (both of those: 144 k-points, spin-polarised, light settings) on 16 vCPUs, summing to 72 s.", "r²SCAN relaxation, 5 runs (13 atoms): from 9 s (64 k-points, 5 steps) to 36 s (384 k-points, 8 steps) on 16 vCPUs (AMD EPYC), summing to 2.4 min.", "r²SCAN single point with band energies (13 atoms, 180 k-points, bands at 257 k-points): 24 s on 16 vCPUs (AMD EPYC).", "Together these used 68 vCPU-minutes."]}}